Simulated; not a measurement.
{"formula": "Y3Au2Sn4", "space_group": "C2/m", "property": "electric field gradients and quadrupole couplings", "method": {"name": "r²SCAN", "program": "dft", "known_error": "These runs use's own PAW data, which differ from the ground state's."}, "notes": ["The gradients are for atoms at rest. Vzz is the tensor's principal value of largest size. A coupling is the size of eQVzz/h, for the isotope's tabulated quadrupole moment Q (Stone, IAEA, INDC(NDS)-0833, 2021). A site's number counts its element's sites in the structure's order.", "Spin–orbit coupling is left out, which can move the gradients at and beside Au and Sn. In our tests it moved some heavy elements' by next to nothing, and Bi's in Bi₂Se₃ by over half."], "caution": "Some of these results are doubtful; see the notes after them.", "values": {"sites": {"Y1": {"Vzz_1e21_V_per_m2": 1.49, "asymmetry": 0.21}, "Y2": {"Vzz_1e21_V_per_m2": 1.17, "asymmetry": 0.61}, "Au": {"Vzz_1e21_V_per_m2": 17.9, "asymmetry": 0.31, "Vzz_axis": "at 70° to its shortest bond (to Sn)", "isotope": "197Au", "quadrupole_coupling_size_MHz": 237, "highest_NQR_line_MHz": 120}, "Sn1": {"Vzz_1e21_V_per_m2": 5.28, "asymmetry": 0.61}, "Sn2": {"Vzz_1e21_V_per_m2": -7.96, "asymmetry": 0.88}}}, "structure": {"cell": {"a": 11.519, "b": 4.588, "c": 8.942, "beta": 104.34}, "sites": [["Y", "2a", 0, 0, 0], ["Y", "4i", 0.3271, 0, 0.3423], ["Au", "4i", 0.3562, 0, 0.6852], ["Sn", "4i", 0.0347, 0, 0.36], ["Sn", "4i", 0.3101, 0, 0.9651]], "relaxed_in": "r²SCAN", "starting_structure": "a guess, made by putting other elements into a known structure and scaling its cell"}, "ground_state": {"method": "r²SCAN", "program": "dft", "energy_above_hull_meV_per_atom": 170, "magnetic_order": "none"}, "notes_on_the_results": {"notes": ["By Löwdin's projections in the DFT code, Au's d orbitals hold 9.60 electrons, and dxy + dx²−y² − (dxz + dyz)/2 − dz² is −0.07, with z along the axis of Vzz. These counts move charge from anions to cations, so they compare only between sites with like neighbours, and to about 0.03 electron. A positive imbalance makes Vzz more positive, but uneven p orbitals, which aren't counted, often outweigh it.", "The gradient at Au is less sure than the known error says. Those of linear gold(I) were 11 to 38% too small, and those of square-planar gold(III) up to 1.9 mm/s off, most of all where the measured one is near zero.", "At Y1, Y2, Sn1 and Sn2, a coarser mesh of k-points may change the gradient by up to a quarter, or by 0.04 × 10²¹ V/m² where it is small.", "Where the asymmetry is near 1, Vzz's sign and axis say little.", "The remaining notes are on the crystal's structure and ground state.", "The crystal's relaxation moved far from the starting structure.", "Started from a learned potential's guess instead, DFT relaxes the crystal into another form, with space group C2/m and 25.00 Å³ per atom, which is 12 meV per atom lower, and which the energy above the hull doesn't count."]}, "run_times": {"this_property": ["r²SCAN single point with electric field gradients (9 atoms, 1,728 k-points): 44 s on 16 vCPUs (Intel Xeon).", "r²SCAN single point with electric field gradients on a coarser k-mesh as a check (9 atoms, 810 k-points): 2.3 min on 4 vCPUs (Intel Xeon).", "r²SCAN single point (9 atoms, 450 k-points): 14 s on 16 vCPUs (AMD EPYC).", "Together these used 25 vCPU-minutes."]}}